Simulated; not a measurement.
{"formula": "LaPdBi", "space_group": "F-43m", "property": "point defect", "of": {"defect": "O on Bi's site"}, "method": {"name": "r²SCAN+rVV10 supercell at one k-point, searched from several starting structures in PBEsol, corrected for its size, and set against HSE06's band edges", "program": "VASP 6.6.1, with our DFT code for the band edges and the permittivity, and pydefect 0.10.1 for the correction"}, "notes": ["Charges from +1 to −1 were calculated, in a supercell of 48 atoms whose images lie 11.9 Å apart. There, at one mean-value k-point, away from Γ, VASP relaxed ten defect structures with PBEsol, and then, with r²SCAN+rVV10, the best at each charge that the defect held. A relaxation stops, often at its first step in the second functional, once it is predicted to gain under 4 meV more in the first or 8 meV in the second, and that gain is counted. One that runs out of steps may have up to 50 meV left. The size correction (after Kumagai and Oba) uses a static permittivity of 21.", "O₂ is taken as no richer than at 1000 K and 1 bar, and all else is at 0 K.", "Only the nearest neighbours are listed, so longer bonds may be left out.", "The remaining notes are on the crystal's structure and ground state.", "The ground state's two gaps alone don't show whether spin–orbit coupling has inverted the bands.", "Without spin–orbit coupling, the gap in r²SCAN+rVV10 of a compound of Pb, Bi or Po can be far wider than the real one, as it is in PbTe and Bi₂Te₃.", "With spin–orbit coupling a gap in r²SCAN+rVV10 is usually too narrow, unless the bands are inverted, so it needn't be nearer the real one than the gap without."], "values": {"host_band_gap_eV": 0.48, "stable_charges": [1, 0], "transition_levels": [{"charges": "+1/0", "above_valence_band_eV": 0.46, "below_conduction_band_eV": 0.01, "kind": "shallow donor"}], "formation_energy_with_fermi_level_at_valence_band_top_eV": {"+1": 3.31, "0": 3.77}, "formation_energy_with_fermi_level_in_mid_gap_eV": 3.54, "growth_for_these_energies": {"favours_the_defect": "most", "chemical_potentials_from_elements_at_0_K_eV": {"O": -4.59, "Bi": -0.48}, "in_equilibrium_with": ["solid LaPd₃ from the Materials Project", "solid La₂BiO₂ from the Materials Project"]}}, "structure": {"cell": {"a": 6.888}, "sites": [["La", "4a", 0, 0, 0], ["Pd", "4c", 0.25, 0.25, 0.25], ["Bi", "4b", 0.5, 0.5, 0.5]], "relaxed_in": "r²SCAN+rVV10", "starting_structure": "a calculated one from the Materials Project"}, "ground_state": {"method": "r²SCAN+rVV10", "program": "our DFT code", "energy_above_hull_meV_per_atom": 0, "magnetic_order": "none"}, "notes_on_the_results": {"notes": ["Aligned by the mean electrostatic potential, HSE06's valence-band top lies 0.10 eV below r²SCAN+rVV10's, and its conduction-band bottom 0.02 eV above r²SCAN+rVV10's, whose gap is 0.36 eV with the supercell's settings. These values leave out spin–orbit coupling, which narrows the ground state's gap by 0.19 eV. Unless it is said below, a deep level stays put while those edges move, so its depth changes by that edge's shift.", "The level (+1/0) is shallow: no deeper state of its electron was found by a search that began in PBEsol, and a hydrogen-like model with a calculated band mass of 0.43 free-electron masses binds it by roughly 0.013 eV.", "At a charge of +1, it has 3 La at 2.36 Å, where Bi had 4 Pd at 2.98 Å and 6 La at 3.44 Å (of which 3 La are now 4.54 Å away and 4 Pd are now 3.24 to 4.74 Å away), and lies 1.5 Å off the site.", "Much of the conduction-band bottom lies on La, whose 4f levels r²SCAN+rVV10 misplaces, so the defect's levels are less sure than usual. This method can miss carriers that trap themselves on low-spin Co in its oxides, so it may miss one on Pd here, and a shallow level may in truth be deep. At a charge of −1 the extra electrons spread widely from each of the search's usual starting structures that settled in PBEsol, whose conduction band lies too low. So four distorted starting structures were relaxed again at a k-point where that band lies 0.49 eV higher. None gave a settled structure with those electrons localised in the gap. A DX centre isn't ruled out."], "on_the_method": {"known_error": "Twenty donors' levels were 0.15 eV from measured ones on average, but the seven deeper than 0.1 eV were 0.4 off and the worst 1.4; formation energies were 0.5 eV off for Schottky and Frenkel pairs, nearly all in halides, and a like calculation of neutral oxygen vacancies was 0.8 eV off."}}, "run_times": {"this_property": ["Our DFT code, r²SCAN single point, 2 runs (3 atoms): 5 s (5×5×5 k-mesh) and 5 s (8×8×8 k-mesh) on 4 vCPUs (AMD EPYC).", "Our DFT code, r²SCAN single point with band energies, 2 runs (3 atoms, 7×7×7 k-mesh): 4 s (bands at 8 k-points) and 7 s (bands at 69 k-points) on 4 vCPUs (AMD EPYC).", "Our DFT code, HSE06 single point with band energies (3 atoms, 6×6×6 k-mesh, bands at 1 k-point): 10 s on 16 vCPUs (AMD EPYC).", "Our DFT code, r²SCAN single point with band energies (3 atoms, 6×6×6 k-mesh, bands at 4 k-points): 3 s on 4 vCPUs (Intel Xeon).", "Our DFT code, r²SCAN DFPT Γ-point phonons, permittivity and Born charges with their ground state (3 atoms, 8×8×8 k-mesh, 12×12×12 k-mesh for the density and further k-points of its own for the field's response): 52 s on 4 vCPUs (Intel Xeon).", "pydefect, finite-size charge corrections, 9 runs: 2 to 3 s each on 4 vCPUs (AMD EPYC), summing to 22 s.", "Its runs, timed or not, include those on the perfect crystal, and any on an element, but not those behind its hull of competing phases."]}}